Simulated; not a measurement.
{"formula": "Ge3N4", "space_group": "Fd-3m", "property": "relaxed structure and ground state", "method": {"name": "MS2", "program": "VASP 6.6.1", "in_general": "The crystal is relaxed with density functional theory in VASP, a plane-wave PAW code, using MS2, a meta-GGA functional, with spin. DFT starts from a learned potential's guess (PET-MAD or PET-OMat) where that lies near the starting structure, and from the starting structure too where the guess goes far. A few collinear magnetic orders are tried wherever a moment survives, and the relaxation keeps the starting symmetry unless such an order lowers it. All this is at 0 K, for perfectly ordered crystals, without zero-point energy, spin–orbit coupling, a Hubbard U or long-range dispersion forces. VASP gives the energies, forces and stresses, and our own optimiser moves the atoms and the cell, with the stress corrected for the finite cutoff. In our tests, runs on one structure settled in states up to 0.17 eV per atom apart, and volumes were up to 8% too small."}, "structure": {"origin_choice": 2, "cell": {"a": 8.194}, "sites": [["Ge", "8a", 0.125, 0.125, 0.125], ["Ge", "16d", 0.5, 0.5, 0.5], ["N", "32e", 0.2584, 0.2584, 0.2584]], "relaxed_in": "MS2", "starting_structure": "a calculated one from the Materials Project", "before_relaxation": {"space_group": "Fd-3m", "origin_choice": 2, "cell": {"a": 8.312}, "sites": [["Ge", "8a", 0.125, 0.125, 0.125], ["Ge", "16d", 0.5, 0.5, 0.5], ["N", "32e", 0.2582, 0.2582, 0.2582]]}}, "values": {"volume_Å3_per_atom": 9.82, "density_g_per_cm3": 6.61, "formation_energy_eV_per_atom": -0.051, "band_gap_eV": 2.55, "least_direct_gap_eV": 2.58, "magnetic_order": "none"}, "notes_on_the_results": {"notes": ["Relaxed Ge₃N₄: space group Fd-3m, 14 atoms in the primitive cell, 9.82 Å³ per atom, 6.61 g/cm³", "Neighbours: Ge1 has 4 N at 1.89 Å [GeN₄ tetrahedron]. Ge2 has 6 N at 1.98 Å [GeN₆ octahedron, angles 86 to 94°]. N has 4 Ge (1 at 1.89 and 3 at 1.98 Å). The shortest Ge–Ge distance is 2.90 Å.", "Formation energy: −0.051 eV per atom, from Ge (space group Fd-3m) and N₂ molecules.", "Magnetism: no moments survive from a start with parallel spins.", "Band gap (MS2): 2.55 eV, indirect, from a point near k = (0.57, 0.57, 0) to Γ. The least direct gap is 2.58 eV, at Γ. Here k is in the reciprocal axes of the conventional cell."]}, "run_times": {"this_calculation": ["VASP, MS2 single point, 2 runs (14 atoms): 4.1 min (5×5×5 k-mesh) and 5.8 min (4×4×4 k-mesh, spin-polarised, light settings) on 4 vCPUs (AMD EPYC).", "The learned potential PET-OMat, finite-difference Hessian to precondition DFT's relaxation (14 atoms): 10 s on 4 vCPUs (AMD EPYC).", "VASP, MS2 relaxation (14 atoms, 4×4×4 k-mesh, 3 steps): 3.4 min on 16 vCPUs (AMD EPYC).", "VASP, MS2 single point with band energies (14 atoms, 4×4×4 k-mesh, bands at 41 k-points): 8.3 min on 4 vCPUs (AMD EPYC).", "Together these used 2.1 vCPU-hours."]}}